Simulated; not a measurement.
{"formula": "SnSe", "space_group": "Cmcm", "property": "surface energy and band edges", "of": {"face": "(1 3 1)", "termination": "Sn, with Se at 0.14 Å beneath it as cut"}, "method": {"name": "r²SCAN+rVV10 on a slab, with HSE06 for the band edges that are marked so", "program": "dft", "known_error": "In our tests on ten faces, ionisation energies were on average 0.4 eV off in HSE06 and 0.8 in r²SCAN, and up to 1.1 and 1.7 too low (MgO), and seven faces' affinities 0.3 and 0.4 eV off on average, and up to 0.9 and 1.2; the surface energy is untested."}, "notes": ["Layers, chains or molecules can stay where the learned potential left them, with forces under the limit, so the outer atoms' moves are unsure.", "The cut breaks 9.0 Sn–Se (3.01 Å) bonds per nm², for the two new faces together.", "The slab is bare and stoichiometric. A learned potential (PET-OMat) chose its cut and starting positions, from which r²SCAN+rVV10 relaxed it, with its middle held. A reconstruction may have been missed.", "The values leave out spin–orbit coupling.", "The remaining notes are on the crystal's structure and ground state.", "A real form can lie above another if it is made at high pressure or temperature. DFT can also misrank two forms, as r²SCAN puts rutile above anatase, and hcp Co above bcc."], "caution": "Some of these results are doubtful; see the notes after them.", "structure": {"cell": {"a": 4.249, "b": 11.787, "c": 4.224}, "sites": [["Sn", "4c", 0, 0.1252, 0.25], ["Se", "4c", 0, 0.3547, 0.25]], "relaxed_in": "r²SCAN+rVV10", "starting_structure": "a measured one from the Crystallography Open Database", "slab": {"atoms": 40, "thickness_A": 23.8, "surface_cell": {"a": 5.99, "b": 7.56, "gamma": 101.2}}}, "values": {"surface_energy_J_per_m2": 0.35, "ionisation_energy_eV": 4.57, "electron_affinity_eV": 4.28, "ionisation_energy_hse06_eV": 4.62, "electron_affinity_hse06_eV": 4.14, "gap_at_face_eV": 0.29, "tensile_surface_stress_averaged_over_directions_N_per_m": -0.5, "outer_atoms_move_out_from_slab_middle_A": {"Sn": -0.16}}, "measured": ["Measured on SnSe (orthorhombic (GeS-type, Pnma)): electron affinity 4.03 eV ((100) face, photoemission plus optical absorption).", "Measured on SnSe (orthorhombic (GeS-type, Pnma)): ionisation energy 4.92 eV ((100) face, XPS secondary cut-off)."], "ground_state": {"method": "r²SCAN+rVV10", "program": "dft", "energy_above_hull_meV_per_atom": 20, "magnetic_order": "none"}, "notes_on_the_results": {"notes": ["The surface stress isn't converged with thickness: a thinner slab gives -0.2 N/m.", "The remaining notes are on the crystal's structure and ground state.", "The crystal lies 20 meV per atom above another structure of this formula, one from the Materials Project in space group Pnma.", "In r²SCAN+rVV10, a gap as narrow as this crystal's is often half the real one, or less."]}, "run_times": {"this_property": ["The learned potential PET-OMat, first guess at the structure, which DFT may not use (4 atoms): 7 s on 4 vCPUs (Intel Xeon).", "The learned potential PET-OMat, screening and relaxations of candidate slabs, 3 runs (at most 128 atoms): from 26 s (1 face) to 78 s (13 faces) on 16 vCPUs, summing to 2.4 min.", "r²SCAN+rVV10 relaxation in a fixed cell, 6 runs (cell with vacuum): from 10 s (12 atoms, 36 k-points, 4 steps) to 62 s (40 atoms, 12 k-points, 9 steps) on 16 vCPUs (AMD EPYC), summing to 3.2 min.", "r²SCAN+rVV10 single point, 7 runs: from 10 s (4 atoms, 294 k-points) to 26 s (16 atoms, 49 k-points, cell with vacuum) on 4 vCPUs (AMD EPYC), summing to 1.9 min.", "r²SCAN+rVV10 single point, 5 runs (cell with vacuum): from 14 s (28 atoms, 9 k-points) to 33 s (40 atoms, 20 k-points) on 16 vCPUs (AMD EPYC), summing to 1.8 min.", "r²SCAN+rVV10 single point with band energies, 3 runs (cell with vacuum): from 18 s (16 atoms, 49 k-points, bands at 39 k-points) to 67 s (40 atoms, 20 k-points, bands at 29 k-points) on 16 vCPUs (AMD EPYC), summing to 2.0 min.", "r²SCAN+rVV10 single point with band energies, 2 runs (4 atoms, bands at 1 k-point): 8 s (189 k-points) and 8 s (192 k-points) on 4 vCPUs (AMD EPYC).", "HSE06 single point with band energies, 3 runs (4 atoms, 189 k-points): from 12 s to 19 s (both of those: bands at 9 k-points) on 16 vCPUs (AMD EPYC), summing to 48 s.", "HSE06 single point, 3 runs (cell with vacuum): from 86 s (12 atoms, 16 k-points) to 10 min (28 atoms, 9 k-points) on 16 vCPUs (AMD EPYC), summing to 20 min.", "Together these used 8.1 vCPU-hours.", "These runs were for 3 cuts of its faces together."]}}